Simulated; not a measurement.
{"formula": "KDy(CO3)2", "space_group": "C2/c", "property": "surface energy and band edges", "of": {"face": "(1 1 -1)", "termination": "O (out of CO2), with CO (out of CO2) at 0.99 Å and K at 1.13 Å beneath it as cut"}, "method": {"name": "r²SCAN on a slab, with HSE06 for the band edges that are marked so", "program": "our DFT code", "known_error": "In our tests on ten faces, ionisation energies were on average 0.4 eV off in HSE06 and 0.8 in r²SCAN, and up to 1.1 and 1.7 too low (MgO), and seven faces' affinities 0.3 and 0.4 eV off on average, and up to 0.9 and 1.2; the surface energy is untested."}, "notes": ["The band edges are the crystal's own, and leave out the face's states in the gap.", "The cut isn't flat, but goes round some atoms.", "The cut breaks 16.0 K–O (2.79 to 3.26 Å) and 8.0 Dy–O (2.38 to 2.46 Å) bonds per nm², for the two new faces together.", "The band edges leave out the 4f levels of Dy, which may really lie in the gap and set the ionisation energy or the affinity.", "The slab is bare and stoichiometric. A learned potential (PET-OMat) chose its cut and starting positions, from which r²SCAN relaxed it, with its middle held. A reconstruction may have been missed.", "The remaining notes are on the crystal's structure and ground state.", "Dy is calculated as trivalent, with its 4f electrons held in the core, so their moment and levels are left out. Its PAW file is pslibrary's, regenerated with an added f projector that was set by agreement with VASP.", "The gap in r²SCAN is usually too narrow, but the 4f levels that are left out, above all Pr's and Tb's, can really lie inside a wide gap, and make the real one narrower still."], "structure": {"cell": {"a": 8.379, "b": 9.544, "c": 6.902, "beta": 110.15}, "sites": [["K", "4e", 0, 0.1229, 0.25], ["Dy", "4e", 0, 0.5936, 0.25], ["C", "8f", 0.231, 0.3754, 0.2549], ["O", "8f", 0.0846, 0.3828, 0.1048], ["O", "8f", 0.1739, 0.2306, 0.7239], ["O", "8f", 0.232, 0.0215, 0.6185]], "relaxed_in": "r²SCAN", "starting_structure": "a calculated one from the Materials Project", "slab": {"atoms": 60, "thickness_A": 15.5, "surface_cell": {"a": 6.35, "b": 8.25, "gamma": 106.8}}}, "values": {"surface_energy_J_per_m2": 0.64, "ionisation_energy_eV": 6.8, "electron_affinity_eV": 1.84, "ionisation_energy_hse06_eV": 7.72, "electron_affinity_hse06_eV": 1.48, "gap_at_face_eV": 4.03, "filled_surface_states_above_valence_top_eV": 0.92, "tensile_surface_stress_averaged_over_directions_N_per_m": 0.4, "outer_atoms_move_out_from_slab_middle_A": {"O": -0.5}}, "ground_state": {"method": "r²SCAN", "program": "our DFT code", "energy_above_hull_meV_per_atom": 0, "magnetic_order_without_4f_moments": "none"}, "run_times": {"this_property": ["The learned potential PET-OMat, first guess at the structure, which DFT may not use (20 atoms): 13 s on 4 vCPUs (AMD EPYC).", "The learned potential PET-OMat, screening and relaxations of candidate slabs, 3 runs (at most 128 atoms): from 3.2 min (1 face) to 22 min (13 faces) on 16 vCPUs (AMD EPYC), summing to 29 min.", "Our DFT code, r²SCAN relaxation in a fixed cell, 6 runs (cell with vacuum): from 19 s (40 atoms, 9 k-points, 6 steps) to 34 s (60 atoms, 9 k-points, 8 steps) on 16 vCPUs (AMD EPYC), summing to 2.6 min.", "Our DFT code, r²SCAN single point, 6 runs (cell with vacuum): from 12 s (40 atoms, 12 k-points) to 27 s (60 atoms, 12 k-points) on 16 vCPUs (AMD EPYC), summing to 1.9 min.", "Our DFT code, r²SCAN single point, 6 runs: from 10 s (20 atoms, 48 k-points) to 24 s (40 atoms, 4 k-points, cell with vacuum) on 4 vCPUs (AMD EPYC), summing to 1.9 min.", "Our DFT code, r²SCAN single point with band energies, 3 runs (60 atoms, bands at 20 k-points, cell with vacuum): from 36 s (12 k-points) to 46 s (16 k-points) on 16 vCPUs (AMD EPYC), summing to 2.0 min.", "Our DFT code, r²SCAN single point with band energies, 2 runs (20 atoms, bands at 1 k-point): 7 s (3×3×3 k-mesh) and 10 s (45 k-points) on 4 vCPUs (AMD EPYC).", "Our DFT code, HSE06 single point with band energies (20 atoms, 3×3×3 k-mesh, bands at 1 k-point): 46 s on 16 vCPUs (AMD EPYC).", "Our DFT code, HSE06 single point, 3 runs (40 atoms, 4 k-points, cell with vacuum): 4.1 to 6.2 min each on 16 vCPUs (AMD EPYC), summing to 16 min.", "Together these used 14 vCPU-hours.", "These runs were for 3 cuts of its faces together."]}}